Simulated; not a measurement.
{"material": "amorphous Ge₁₆In₁₂Te₇₂", "family": "selector and phase-change alloys", "design": {"base": "Te", "second": "In", "second_percent": 12, "third": "Ge", "third_percent": 16, "fourth": null, "fourth_percent": 0}, "nominal_atomic_percent": {"Ge": 16.0, "In": 12.0, "Te": 72.0}, "method": "One cell of this glass, which learned potentials quenched from the melt and DFT then relaxed. One cell's values scatter about the glass's. The melts were cooled under a load, which was chosen to bring six trial glasses near their measured densities. So fast a quench leaves more disorder than a real glass has, and the composition may really crystallise or unmix. VASP then calculated the cells in r²SCAN+rVV10 at one k-point, without spin. A cell counts as relaxed if no force is over 0.15 eV/Å. A learned potential proposes how the ions follow a strain or a field, and directions in which it slides are pinned. That can leave one cell's modulus a fifth too high. The moduli are Voigt's averages, an upper bound. Neighbours are counted within 0.4 Å of the sum of their covalent radii but not across four-membered rings, and their means are over the atoms. The mean bond length averages each kind of bond's median. The formation energy is from the elements' crystals and molecules, whose runs had their own cutoff and k-meshes, with no correction. The electrons' responses are plain r²SCAN's. The spectrum is of independent electrons on a finer mesh, with the empty bands raised by HSE06's shift. Tauc's line is fitted where α is 100,000 to 400,000 per cm. The index is at 1550 nm, from that spectrum alone. The index leaves out the defects' absorption, below the Tauc gap or under 0.25 eV in r²SCAN. A nearly gapless cell's index can be a fifth from the others'.", "check_against_measurements": {"summary": "Against measurements on chalcogenide films and glasses, this method's mean error, and its root-mean-square error in a change, were: density 3% low and 4% (32 cases, and 1 with no value); Young's modulus 14% low and 20% (32 cases); index 7% high and 11% (18 cases); dielectric constant κ 4% high and 24% (8 cases, and 2 with no value); Tauc gap 22% low and 29% (27 cases). Over amorphous materials of all sorts, they were 1% high and 2% for 50 bond lengths, and 1% high and 13% for 53 coordination numbers. Between like materials the Tauc gap did no better than predicting no change. There were too few cases to judge dielectric constant κ. No formation energy or thermal conductivity was compared.", "properties": {"density": {"bar": "met", "least_change_taken_as_resolved": "10%"}, "Young's modulus": {"bar": "missed, with an error in a change of 20%, against a bar of 13% and 44% for predicting no change", "least_change_taken_as_resolved": "22%"}, "refractive index": {"bar": "missed, with an error in a change of 11%, against a bar of 3.5% and 22% for predicting no change", "least_change_taken_as_resolved": "13%"}, "mean bond length": {"bar": "missed, with an error in a change of 2.7% among films, against a bar of 2% and 22% for predicting no change", "least_change_taken_as_resolved": "4%"}, "mean coordination number": {"bar": "missed, with an error in a change of 13% (15% among films), against a bar of 10% and 69% for predicting no change", "least_change_taken_as_resolved": "17%"}}, "failed": {"Tauc gap, between like materials": "an error in a change of 29%, against a bar of 9% and 24% for predicting no change"}}, "atoms_in_the_cell": {"Ge": 16, "In": 12, "Te": 72}, "density_g_per_cm3": 5.582, "youngs_modulus_gpa": 19.727, "mean_coordination": 2.84, "mean_bond_length_angstrom": 2.794, "formation_energy_ev_per_atom": -0.046, "bulk_modulus_gpa": 17.713, "shear_modulus_gpa": 7.504, "failures": [], "structure_from_the_learned_potential": {"cubic_cell_side_angstrom": 15.005, "positions_angstrom": {"Ge": [[2.565, 5.779, 6.899], [6.603, 14.639, 7.211], [4.741, 2.795, 4.86], [14.813, 10.603, 10.01], [4.78, 3.075, 8.53], [0.442, 13.214, 3.334], [6.195, 9.465, 10.721], [11.007, 14.439, 12.629], [3.367, 9.986, 12.758], [12.472, 3.836, 13.13], [10.307, 14.71, 5.359], [0.022, 13.099, 7.149], [4.744, 7.265, 4.222], [11.261, 2.325, 10.002], [6.252, 0.842, 1.362], [12.139, 11.213, 12.503]], "In": [[5.81, 0.584, 11.024], [14.883, 12.458, 14.315], [8.187, 8.626, 7.302], [5.873, 12.802, 13.934], [11.501, 13.172, 8.448], [8.614, 6.113, 14.333], [9.983, 6.17, 10.414], [12.363, 0.213, 1.476], [13.936, 4.368, 8.555], [10.618, 8.038, 3.479], [14.17, 4.934, 1.879], [11.894, 7.445, 14.04]], "Te": [[1.563, 3.839, 5.349], [1.911, 13.568, 5.44], [5.079, 5.129, 6.977], [6.216, 13.369, 9.379], [8.209, 6.017, 8.277], [8.212, 10.394, 9.415], [6.117, 11.957, 1.625], [1.815, 5.484, 3.054], [11.455, 3.113, 7.55], [4.601, 6.232, 14.593], [7.258, 3.358, 1.916], [1.421, 6.29, 9.194], [2.603, 3.268, 10.042], [1.91, 11.905, 1.56], [3.885, 10.518, 10.171], [4.558, 4.511, 2.357], [10.722, 9.282, 6.099], [12.598, 6.702, 9.748], [6.107, 13.167, 5.066], [7.252, 0.133, 13.374], [5.909, 6.859, 10.496], [13.831, 10.922, 6.489], [0.405, 10.061, 12.547], [13.889, 6.096, 5.945], [4.247, 0.508, 3.239], [13.293, 11.776, 3.689], [6.416, 10.052, 13.285], [10.932, 1.404, 14.327], [1.539, 9.58, 3.103], [13.908, 6.346, 12.301], [1.745, 14.657, 14.884], [10.995, 2.03, 3.146], [13.629, 9.001, 0.622], [8.779, 1.126, 7.158], [9.679, 12.258, 12.902], [12.129, 10.726, 9.829], [2.737, 8.091, 5.818], [4.747, 11.004, 6.281], [4.31, 1.011, 7.02], [13.627, 2.41, 11.026], [3.98, 8.787, 2.108], [3.586, 7.211, 12.106], [3.517, 2.169, 1.042], [6.492, 4.452, 13.592], [13.402, 7.624, 3.076], [6.534, 9.217, 5.076], [0.91, 2.204, 8.081], [8.238, 14.936, 3.427], [13.413, 13.644, 12.054], [8.753, 12.636, 1.922], [7.548, 2.902, 4.695], [9.938, 9.494, 1.084], [10.986, 5.266, 0.607], [8.228, 6.558, 3.538], [13.269, 0.01, 7.21], [0.286, 8.803, 8.084], [1.12, 12.807, 9.483], [14.538, 2.897, 14.784], [1.827, 4.233, 13.985], [9.718, 3.686, 11.673], [7.534, 8.067, 1.237], [6.83, 2.989, 9.997], [12.439, 12.461, 0.915], [0.056, 0.583, 2.343], [9.606, 12.338, 6.567], [0.645, 6.705, 14.861], [3.04, 0.792, 11.481], [9.972, 0.025, 10.234], [3.256, 13.129, 12.899], [11.17, 6.409, 6.404], [9.605, 8.078, 12.468], [13.126, 3.456, 4.174]]}}, "structure_relaxed_by_dft": {"cubic_cell_side_angstrom": 15.166, "positions_angstrom": {"Ge": [[2.645, 5.74, 6.906], [6.692, 14.706, 7.28], [4.878, 2.809, 4.956], [0.324, 10.519, 9.995], [4.926, 3.024, 8.581], [0.345, 13.417, 3.401], [6.218, 9.457, 10.748], [11.266, 14.717, 12.673], [3.517, 9.921, 12.86], [12.523, 4.05, 13.28], [10.347, 14.769, 5.28], [0.052, 13.26, 7.213], [4.829, 7.391, 4.272], [11.321, 2.413, 10.209], [6.179, 0.858, 1.346], [12.813, 11.828, 11.967]], "In": [[5.993, 0.488, 11.169], [14.821, 12.859, 14.716], [8.273, 8.655, 7.38], [5.82, 12.923, 14.126], [11.614, 13.448, 8.38], [8.629, 6.13, 14.536], [9.916, 6.152, 10.585], [12.442, 0.469, 1.604], [14.067, 4.319, 8.675], [10.682, 8.266, 3.538], [14.369, 5.1, 1.922], [11.905, 7.545, 14.253]], "Te": [[1.587, 3.835, 5.372], [1.888, 13.801, 5.458], [5.16, 5.129, 7.04], [6.324, 13.448, 9.458], [8.318, 5.995, 8.284], [8.347, 10.341, 9.571], [6.146, 12.029, 1.621], [1.833, 5.502, 3.105], [11.52, 3.155, 7.748], [4.596, 6.222, 14.84], [7.298, 3.337, 1.967], [1.374, 6.189, 9.217], [2.737, 3.306, 10.05], [1.787, 12.073, 1.593], [3.882, 10.541, 10.252], [4.711, 4.597, 2.453], [10.922, 9.158, 6.274], [12.55, 6.722, 9.889], [6.247, 13.284, 5.09], [7.547, 14.966, 13.409], [5.88, 6.832, 10.602], [14.207, 11.019, 6.424], [14.935, 10.506, 12.918], [13.955, 6.094, 6.085], [4.336, 0.549, 3.307], [13.273, 12.112, 3.894], [6.265, 10.077, 13.344], [11.018, 1.424, 14.49], [1.512, 9.831, 3.28], [13.919, 6.492, 12.426], [1.679, 14.909, 15.124], [11.088, 2.295, 3.328], [13.727, 9.124, 0.651], [8.857, 1.034, 7.16], [10.459, 12.235, 13.046], [12.709, 10.996, 9.496], [2.842, 8.133, 5.941], [4.862, 11.174, 6.237], [4.426, 0.964, 7.022], [13.743, 2.611, 11.18], [3.892, 8.92, 2.219], [3.631, 7.206, 12.245], [3.489, 2.285, 1.178], [6.482, 4.472, 13.805], [13.448, 7.767, 3.085], [6.664, 9.347, 5.136], [0.957, 2.145, 8.254], [8.441, 0.033, 3.224], [13.812, 14.258, 12.122], [8.819, 12.761, 1.859], [7.656, 2.887, 4.782], [9.846, 9.568, 1.132], [11.048, 5.296, 0.581], [8.531, 6.473, 3.693], [13.456, 0.031, 7.157], [0.005, 8.244, 7.912], [1.305, 12.975, 9.471], [14.594, 3.101, 14.94], [1.822, 4.372, 14.279], [9.715, 3.681, 11.927], [7.576, 7.963, 1.437], [6.966, 2.917, 10.11], [12.381, 12.851, 1.115], [0.037, 0.66, 2.394], [9.761, 12.365, 6.587], [0.609, 6.941, 15.02], [3.215, 0.753, 11.695], [10.093, 0.022, 10.273], [3.171, 13.363, 13.079], [11.168, 6.293, 6.64], [9.558, 8.1, 12.646], [13.452, 3.485, 4.246]]}}, "run_times": ["melt and quench on a learned NEP in LAMMPS, and an anneal on PET-MAD-S 1.6, 6 runs (100 atoms): 867 to 1,264 s each on 4 vCPUs (AMD EPYC).", "r²SCAN+rVV10 relaxation in VASP, 6 runs (100 atoms): 608 to 2,380 s each on 16 vCPUs (AMD EPYC, Intel Xeon).", "r²SCAN response to a field in VASP, with no result, 3 runs: 8,285 to 10,325 s each on 16 vCPUs (AMD EPYC).", "r²SCAN+rVV10 elastic constants in VASP, 6 runs (100 atoms): 800 to 1,812 s each on 16 vCPUs (AMD EPYC, Intel Xeon).", "HSE06 levels in VASP, 4 runs (100 atoms): 182 to 348 s each on 16 vCPUs (AMD EPYC).", "r²SCAN optical spectrum in VASP, 4 runs (100 atoms): 598 to 1,508 s each on 16 vCPUs (AMD EPYC).", "r²SCAN response to a field in VASP (100 atoms): 2,819 s on 16 vCPUs (AMD EPYC).", "r²SCAN+rVV10 force constants in VASP (100 atoms): 935 s on 16 vCPUs (Intel Xeon)."]}